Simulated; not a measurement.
{"material": "amorphous As₂₆Te₅₀Se₂₄", "nominal_atomic_percent": {"As": 26.0, "Se": 24.0, "Te": 50.0}, "how_its_cells_were_made": "A learned potential (a NEP) cooled 6 melts of about 100 atoms (starting temperature 1200 K) at 0.7 K/ps, under 0.3 GPa, and another, PET-MAD, annealed them. VASP, in r²SCAN+rVV10 without spin, then relaxed each glass's atoms and volume at 0 K. The melts were cooled under a load, which was chosen to bring six trial glasses near their measured densities. So fast a quench leaves more disorder than a real glass has, and the composition may really crystallise or unmix.", "cell": "Number 3 of 6. One cell's values scatter about the glass's.", "atoms_in_the_cell": {"As": 26, "Se": 24, "Te": 50}, "structure": {"method": "A learned potential's quench, last relaxed in r²SCAN+rVV10 by our DFT code.", "cubic_cell_side_angstrom": 14.875, "positions_angstrom": {"As": [[8.18, 0.51, 13.51], [11.67, 13.08, 13.29], [10.64, 13.54, 11.08], [8.34, 4.02, 13.12], [5.36, 2.03, 2.98], [10.64, 1.16, 11.14], [10.19, 4.51, 3.12], [8.06, 6.9, 11.32], [14.85, 11.15, 1.79], [7.9, 10.07, 6.0], [14.44, 8.97, 6.78], [0.7, 10.91, 4.16], [7.55, 4.24, 8.75], [4.71, 0.33, 7.23], [4.22, 1.83, 11.21], [14.39, 2.05, 1.82], [4.84, 9.22, 0.7], [11.87, 9.21, 9.26], [3.27, 13.4, 11.95], [5.93, 4.0, 6.89], [8.76, 9.13, 0.77], [13.16, 12.46, 9.17], [6.51, 13.34, 4.64], [3.72, 10.75, 2.46], [11.6, 6.78, 0.63], [2.27, 3.65, 6.72]], "Se": [[9.66, 5.1, 11.34], [9.43, 7.13, 14.45], [2.12, 12.06, 1.13], [7.34, 2.22, 11.91], [4.12, 3.35, 8.3], [2.49, 2.06, 4.96], [12.8, 7.51, 7.76], [8.82, 10.64, 13.77], [2.47, 0.24, 10.46], [13.64, 9.54, 4.55], [12.03, 10.94, 7.63], [0.73, 6.96, 6.03], [10.85, 9.73, 1.84], [3.56, 10.27, 13.85], [6.66, 6.4, 9.35], [2.99, 3.4, 12.63], [6.77, 11.0, 4.08], [6.46, 5.55, 12.72], [2.26, 9.17, 3.48], [4.45, 13.21, 5.89], [0.28, 2.14, 14.41], [8.39, 13.54, 11.87], [6.27, 10.24, 7.77], [10.45, 1.39, 13.54]], "Te": [[1.8, 0.64, 1.84], [10.57, 12.82, 4.53], [11.55, 3.63, 8.21], [9.41, 4.94, 6.97], [1.87, 6.69, 8.29], [10.24, 8.51, 4.03], [0.72, 2.16, 8.28], [14.48, 6.57, 2.09], [5.15, 12.31, 10.38], [2.73, 10.17, 10.14], [12.66, 14.77, 7.93], [7.57, 2.35, 1.56], [9.96, 0.77, 7.63], [6.53, 12.38, 0.45], [7.91, 10.26, 9.74], [0.73, 12.57, 8.29], [6.0, 5.48, 0.8], [13.58, 13.45, 2.1], [13.33, 13.9, 4.94], [5.03, 7.12, 6.6], [4.7, 0.25, 13.27], [13.17, 3.58, 5.73], [3.72, 5.95, 4.46], [0.54, 4.15, 3.18], [7.34, 7.64, 5.0], [0.23, 8.98, 10.57], [14.54, 10.36, 12.99], [4.4, 8.81, 11.85], [6.37, 14.45, 9.17], [5.2, 13.93, 2.32], [9.11, 13.07, 6.88], [11.78, 6.16, 4.48], [11.51, 10.41, 13.17], [2.53, 5.57, 11.43], [3.65, 6.85, 0.76], [9.04, 0.16, 2.95], [6.03, 4.64, 3.63], [9.49, 8.16, 8.77], [11.33, 2.3, 4.11], [13.25, 1.53, 10.96], [11.44, 4.16, 0.83], [12.84, 7.05, 13.21], [13.64, 3.56, 12.82], [9.18, 13.21, 0.85], [1.25, 14.83, 6.39], [3.58, 2.7, 1.16], [0.54, 6.58, 14.36], [6.88, 1.52, 6.21], [0.27, 4.93, 9.87], [14.24, 13.12, 12.7]]}}, "density": {"method": "The volume that VASP's r²SCAN+rVV10 gave after the learned potential's quench.", "known_error": "It was about 4% under the measured density in 32 chalcogenide glasses and films.", "g_per_cm3": 5.16}, "thermal_conductivity": {"method": "Calculated by the harmonic theory of Allen and Feldman, in r²SCAN+rVV10 without spin, by our plane-wave PAW DFT code. That relaxed the cell's atoms again at its volume, to 0.003 eV/Å, and found its force constants by perturbation theory, at 300 eV and Γ. They were interpolated to 4×4×4 wavevectors, with the long-ranged forces of the Born charges. A mode's diffusivity sums its couplings to the others by the heat flux, and we gave that sum's delta function a Gaussian's standard deviation of 0.3 meV, which is four spacings of the lower half of the modes. The modes have Bose–Einstein statistics, and the structure is frozen at every temperature. Anharmonicity, the long free paths of sound waves, any electrons' heat and a film's interfaces are left out.", "known_error": "It usually reads low, and it failed its check on changes. For about 35 chalcogenide glasses and films at room temperature, it gave a median of about 0.75 of the measured value, and 0.6 to 1.15 for eight in ten. Most bulk selenides read about 0.7, as did Ge₂Sb₂Te₅, the best-measured film, while one laboratory's films and two Te-rich glasses mostly read high. It followed the changes among bulk Ge–Ga–Se glasses, but among like tellurides it did worse than assuming none. Other temperatures are unchecked, and many such glasses soften or crystallise below 600 K.", "at_300_k_w_per_m_k": 0.132, "along_x_y_and_z_at_300_k_w_per_m_k": [0.123, 0.148, 0.124], "by_temperature_w_per_m_k": {"100 K": 0.125, "150 K": 0.129, "200 K": 0.131, "250 K": 0.131, "300 K": 0.132, "400 K": 0.132, "500 K": 0.133, "600 K": 0.133}}, "dielectric_response": {"method": "Perturbation theory in r²SCAN+rVV10 by our DFT code, on one shifted k-point, with the ions' part from the harmonic modes at Γ. One soft mode can dominate that part in a cell.", "known_error": "These weren't checked against measurements, and defect levels in a quenched cell's gap can inflate them. In 99 chalcogenide cells the electronic constant was a median 6% above that of a method in VASP, and the static one 9%. In this cell, the program warned that the k-points may be too few for this response.", "electronic_dielectric_constant": 14.2, "static_dielectric_constant": 28.4, "mean_born_charges_e": {"As": 1.63, "Se": -1.41, "Te": -0.17}}, "run_times": ["r²SCAN+rVV10 relaxation, perturbation theory with a field and Allen–Feldman sums in our DFT code (100 atoms): 2,757 s on 16 vCPUs (AMD EPYC)."]}